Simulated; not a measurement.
{"formula": "Li2Ti2(PO4)3", "space_group": "Pbcn", "property": "band gap and magnetic moments under pressure", "method": {"name": "r²SCAN+U (U = 1.4 eV on Ti), from cells of slightly less and more volume with the shape and atoms relaxed, at 0 K", "program": "dft", "known_error": "In our tests of r²SCAN on nine mostly stiff crystals without moments, the gap's dE/d ln V was on average 1.0 eV from the measured one and its dE/dP 7 meV per GPa, though a soft crystal's error per GPa can be many times that, and those tests say nothing of a magnet's slopes."}, "notes": ["The remaining notes are on the crystal's structure and ground state.", "r²SCAN+U can choose the wrong magnetic order, or give one to a crystal that really has none.", "A U can give moments to a compound with one d electron that really has none, as it does the metal SrVO₃, and VO₂, whose ions really pair."], "caution": "Some of these results are doubtful; see the notes after them.", "structure": {"cell": {"a": 12.077, "b": 8.62, "c": 8.664}, "sites": [["Li", "8d", 0.1834, 0.2154, 0.2234], ["Ti", "8d", 0.1124, 0.2533, 0.5378], ["P", "4c", 0, 0.4593, 0.25], ["P", "8d", 0.1465, 0.1048, 0.896], ["O", "8d", 0.0295, 0.1543, 0.9412], ["O", "8d", 0.0658, 0.4423, 0.6364], ["O", "8d", 0.0826, 0.3528, 0.3341], ["O", "8d", 0.1568, 0.0725, 0.3945], ["O", "8d", 0.1758, 0.1665, 0.7339], ["O", "8d", 0.2269, 0.1732, 0.0158]], "relaxed_in": "r²SCAN+U (U = 1.4 eV on Ti)", "starting_structure": "a measured one from the Crystallography Open Database"}, "values": {"gap_slope_with_pressure_meV_per_GPa": 1.1, "gap_slope_with_log_volume_eV": -0.14, "least_direct_gap_slope_with_log_volume_eV": -0.14, "log_moment_slope_with_log_volume": 0.4, "hydrostatic_bulk_modulus_GPa": 121}, "ground_state": {"method": "r²SCAN+U", "program": "dft", "energy_above_hull_meV_per_atom": 0, "band_gap_eV": 0.1, "magnetic_order": "ferromagnetic", "kind_of_order_is_decided_in_this_method": false}, "notes_on_the_results": {"notes": ["With 1% less and more volume (steps of 0.01 in ln V), and the shape and atoms relaxed, in the same magnetic order, the pressure changes by +1.24 and −1.19 GPa, which is a bulk modulus of 121 GPa. Each 1% of volume changes a by 0.47%, b by 0.27% and c by 0.27%.", "The r²SCAN+U gap changes by +1 meV when squeezed and by −1 meV when stretched, so dE/d ln V is −0.14 eV and dE/dP is 1.1 meV per GPa.", "The gap stays direct, so the least direct gap has nearly the same slope.", "The integral of the spin density's size, which is 0.06 μB per atom, changes by −0.39% when squeezed and by +0.41% when stretched, so d ln m/d ln V is 0.40. The net moment doesn't change.", "Its elastic constants didn't settle whether the structure is mechanically stable, and these results are for it with its symmetry kept.", "A slope of under 1 eV in the volume is within the method's error, so even its sign is unsure.", "The remaining notes are on the crystal's structure and ground state.", "The magnetic order is undecided, since the lowest states are too close to rank with confidence."]}, "run_times": {"this_property": ["r²SCAN+U relaxation in a fixed cell, 6 runs (76 atoms, 54 k-points, spin-polarised): from 2.0 min (3 steps) to 5.9 min (6 steps) on 16 vCPUs (Intel Xeon), summing to 25 min.", "r²SCAN+U single point with band energies, 3 runs (76 atoms, 54 k-points, spin-polarised): from 2.5 min (bands at 53 k-points) to 3.7 min (bands at 67 k-points) on 16 vCPUs (Intel Xeon), summing to 9.4 min.", "Together these used 9.1 vCPU-hours."]}}